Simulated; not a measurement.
{"property": "adsorption energy", "adsorbate": "RuCp2", "adsorbate_name": "bis(cyclopentadienyl)ruthenium", "adsorbate_formula": "C10H10Ru", "surface": "bare monoclinic HfO₂(-111)", "series": ["Adsorption of compounds of Ru on bare monoclinic HfO₂(-111), changing the ligands", "Adsorption of the compounds MCp2 on bare monoclinic HfO₂(-111), changing the central atom M", "Adsorption of RuCp2 on bare oxides, changing the oxide", "Adsorption of RuCp2 on bare HfO₂, changing its form and face", "Adsorption of RuCp2 on monoclinic HfO₂(-111), changing how the surface is ended"], "definition": "The energy of the slab with one adsorbate, less those of the relaxed clean slab and the free adsorbate, so that a negative one means binding. It has no zero-point, thermal or spin–orbit term.", "method": "Plane-wave PAW DFT, with a dipole correction and Gaussian smearing of 0.01 eV, extrapolated to none. r²SCAN+rVV10 relaxed the slabs at a cutoff of 570 eV with the Γ point. rev-vdW-DF2, RPBE-D3, HSE06-D3 and ωB97M-V are self-consistent single points on those structures, at 510 eV (570 for ωB97M-V). D3 is the dftd3 library's, with zero damping for RPBE and Becke–Johnson damping for HSE06. The free adsorbate is in a box, at Γ, relaxed from a conformer that the learned potential OrbMol chose. The DFT code's cutoffs are the middle of a smooth edge, and its single points have its search for lower electronic states. The slab's runs have no spin, and that with the adsorbate was tested for a magnetic state.", "slab": "The slab was cut from the bulk crystal, with 3 trilayers, of which the lowest is held. Its back is bare and relaxed. Its cell has 72 O and 36 Hf, and one adsorbate on one side, which is 0.76 per nm².", "search": "The learned potential PET-MAD with D3 and another learned potential proposed poses from 240 starts and 48 further moves. DFT took a few steps in 14 trials, and went on to relax 4. The search was for the whole molecule, and didn't look for its reactions, whose products may lie much lower. A further search with PET-MAD, from 80 more starts, let the molecule's ligands slip on its metal, and DFT's trials include its best whole poses. Starts were put in contact, so a barrier may lie between the gas and a structure here.", "known_errors": "Against 25 measured energies of small molecules on bare MgO, TiO₂ and ZnO, r²SCAN+rVV10 passed our check. It missed them by 0.12 eV on average (20% of their mean), always binding too strongly, and changes between like cases by 0.08 eV (23%). The other methods' errors in the energies were 9% in rev-vdW-DF2, 17% in RPBE-D3, 24% in HSE06-D3 and 19% in ωB97M-V. None of those adsorbates had Ru, so this case counts as unchecked. In 76 adsorptions of molecules on silicon and, less often, its oxide and nitride, mostly weak ones, the mean differences from our values corrected to CCSD(T) were 8% (0.05 eV) for r²SCAN+rVV10, 10% for rev-vdW-DF2, 12% for ωB97M-V, 15% for RPBE-D3 and 17% for HSE06-D3. In 70 random cases, two searches that were at least as thorough as this one differed by over 0.05 eV in five (by up to 1.2 eV, or about 50%), and in a sixth only one of them found a minimum with the molecule whole. So a lower structure is missed in a few per cent or more. In 25 cases, 1.3 to 2 times the area moved the energy by 0.02 eV on average (1%), and 0.19 at most. In 27 cases on nine crystalline faces, a slab half as thick again moved it by 0.01 eV on average (1%) and 0.08 at most, but on rutile TiO₂(110) the thickness moved it by up to 0.3 eV (12%).", "adsorption_energy_eV": {"r²SCAN+rVV10": -0.94, "rev-vdW-DF2": -0.72, "RPBE-D3": -0.76, "HSE06-D3": -1.04, "ωB97M-V": -1.02}, "agreement": "The 5 functionals agree on the sign. They span 0.32 eV, or 34% of r²SCAN+rVV10's value.", "log10_of_the_desorption_rate_per_s": {"about": "Only an estimate, which takes the binding energy for the barrier. Its prefactor of 1e16 per second is assumed, and could be off by two or three powers of ten. Each 0.1 eV of error in the energy is about another, and r²SCAN+rVV10 mostly binds too strongly, so the true rate is probably higher, and may lie outside the range. A reaction may come first.", "150 °C": {"r²SCAN+rVV10": 5, "range_over_the_functionals": [4, 7]}, "300 °C": {"r²SCAN+rVV10": 8, "range_over_the_functionals": [7, 10]}}, "in_r²SCAN+rVV10": {"geometry": {"about": "A bond here is a distance within 0.4 Å of the sum of two covalent radii, or 0.3 Å with H, and a partial one within about 0.7 Å.", "binding": "Its C is near enough to the surface's Hf for a long or partial bond.", "bonds_to_the_surface": {"adsorbate C (which had bonds to 2 C, 1 H and 1 Ru) to surface Hf (which had bonds to 6 O)": {"ang": [3.06], "bond_index_ICOBI": [0.06]}}, "height_of_its_lowest_C_over_the_outermost_O_ang": 1.45, "its_most_changed_bonds_free_and_adsorbed_ang": {"Ru–C": [[2.177, 2.166], [2.178, 2.171], [2.178, 2.173], [2.177, 2.179]], "C–C": [[1.429, 1.439], [1.429, 1.437], [1.429, 1.435], [1.429, 1.426]]}, "largest_move_in_the_slab_but_for_H_ang": {"O": 0.22}, "shortest_distance_to_its_periodic_images_ang": 7.73}, "parts_of_the_energy_eV": {"straining_the_slab": 0.13, "straining_the_adsorbate": 0.02, "joining_the_two_in_those_shapes": -1.09}, "rVV10's_term_within_the_whole_eV": -0.53, "bader_charges_e": {"net_on_the_adsorbate's_atoms": 0.04, "at_its_closest_bonds_before_and_after": {"adsorbate C (which had bonds to 2 C, 1 H and 1 Ru)": [-0.11, -0.2], "surface Hf (which had bonds to 6 O)": [2.69, 2.69]}}, "dipole_of_the_free_adsorbate_debye": 0.0, "shift_of_the_vacuum_level_on_adsorption_eV": -0.64, "other_relaxed_structures": [{"binding": "1 of its C is bonded to 1 Hf of the surface.", "closest_bonds": ["adsorbate C (which had bonds to 2 C, 1 H and 1 Ru) to surface Hf (which had bonds to 6 O), 2.79 Å"], "energy_from_the_same_zero_eV": -0.78}], "structure": {"about": "In Å, from the slab's nearest atom, with z along the outward normal.", "cell_ang": [[11.87, 0.0, 0.0], [-4.945, 11.033, 0.0], [0.0, 0.0, 30.0]], "adsorbate": ["Ru 0.03 -3.43 3.52", "C 0.62 -4.61 1.79", "C 0.67 -3.21 1.46", "C -0.66 -2.67 1.60", "C -1.52 -3.75 2.02", "C -0.72 -4.93 2.14", "H 1.46 -5.29 1.77", "H 1.54 -2.62 1.22", "H -0.93 -1.64 1.42", "H -2.58 -3.68 2.21", "H -1.07 -5.92 2.41", "C 1.33 -2.35 4.89", "C 1.35 -3.74 5.22", "C 0.02 -4.12 5.58", "C -0.82 -2.96 5.47", "C 0.00 -1.87 5.04", "H 2.18 -1.77 4.57", "H 2.21 -4.39 5.21", "H -0.30 -5.10 5.89", "H -1.88 -2.92 5.67", "H -0.34 -0.86 4.86"], "nearest_atoms_of_the_slab": ["O 0.00 0.00 0.00", "O -2.72 -0.94 -0.53", "O 2.95 -0.88 -0.43", "O -0.65 -7.31 0.02", "O 2.93 -4.66 -0.55", "O -3.32 -4.58 -0.43", "O -0.13 -2.42 -1.33", "Hf 1.02 -4.23 -1.40", "Hf -2.12 -3.02 -1.14", "O -0.91 -4.77 -1.01", "Hf 1.10 -0.78 -1.45", "Hf 4.11 -2.77 -0.89", "O 2.26 -2.68 -2.12", "Hf -1.50 0.92 -0.90", "Hf -2.17 -6.44 -0.90", "O 2.29 -8.23 -0.43", "O 1.45 -6.23 -1.92", "Hf 3.49 -6.69 -1.15"]}}, "orbital_levels_from_the_vacuum_eV": {"about": "A thin slab's edges differ from a thick crystal's, and may be those of either face. An empty level within 1.2 eV of the vacuum is left out.", "r²SCAN+rVV10": {"clean_slab_over_the_whole_zone": {"highest_filled": -6.84, "lowest_empty": -2.36}, "free_adsorbate": {"highest_filled": -4.82}, "clean_slab_on_the_mesh": {"highest_filled": -6.86, "lowest_empty": -2.3}, "with_the_adsorbate_on_the_mesh": {"highest_filled": -5.11, "lowest_empty": -1.69, "shares_of_those_on_the_adsorbate": [0.99, 0.03]}}, "HSE06": {"clean_slab_over_the_whole_zone": {"highest_filled": -7.52, "lowest_empty": -1.91}, "free_adsorbate": {"highest_filled": -5.63}, "with_the_adsorbate_on_the_mesh": {"highest_filled": -5.9, "lowest_empty": -1.3, "shares_of_those_on_the_adsorbate": [0.99, 0.08]}}}, "runs_below": "They are those on the slab with its adsorbate, and any that ran out of memory. The references' had like inputs, and are left out with their warnings. The first steps were stopped after six on purpose, which the DFT code can call a failure.", "run_times": ["relaxations with a learned potential, and not DFT (129 atoms): 63 s on one shared H100.", "search for poses with the learned potential PET-MAD-S 1.6.0 and D3, 2 runs (129 atoms): 1,156 to 2,120 s each on 16 vCPUs (AMD EPYC, Intel Xeon).", "r²SCAN+rVV10 first steps from several poses in the DFT code, 4 runs (129 atoms): 380 to 1,266 s each on 8 vCPUs (AMD EPYC, Intel Xeon).", "r²SCAN+rVV10 relaxation, 4 runs (129 atoms): 360 to 613 s each on 8 vCPUs (AMD EPYC).", "run in the DFT code that needed more memory, 2 runs: 253 to 283 s each on 8 vCPUs (AMD EPYC).", "r²SCAN+rVV10 single point, 2 runs (129 atoms): 267 to 307 s each on 16 vCPUs (AMD EPYC).", "rev-vdW-DF2 and RPBE single points (129 atoms): 95 s on 8 vCPUs (AMD EPYC).", "HSE06 single point (129 atoms): 19 s on one H200.", "ωB97M-V single point (129 atoms): 39 s on one H200."]}